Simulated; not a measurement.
{"formula": "CaMgAu6", "space_group": "Pmm2", "property": "electric field gradients and quadrupole couplings", "method": {"name": "r²SCAN", "program": "dft", "known_error": "These runs use's own PAW data, which differ from the ground state's."}, "notes": ["The gradients are for atoms at rest. Vzz is the tensor's principal value of largest size. A coupling is the size of eQVzz/h, for the isotope's tabulated quadrupole moment Q (Stone, IAEA, INDC(NDS)-0833, 2021). A site's number counts its element's sites in the structure's order.", "Spin–orbit coupling is left out, which can move the gradients at and beside Au. In our tests it moved some heavy elements' by next to nothing, and Bi's in Bi₂Se₃ by over half."], "caution": "Some of these results are doubtful; see the notes after them.", "values": {"sites": {"Ca": {"Vzz_1e21_V_per_m2": 0.74, "asymmetry": 0.56, "isotope": "43Ca", "quadrupole_coupling_size_MHz": 0.732, "highest_NQR_line_MHz": 0.152}, "Mg": {"Vzz_1e21_V_per_m2": 0.11, "asymmetry": 0.57, "isotope": "25Mg", "quadrupole_coupling_size_MHz": 0.539, "highest_NQR_line_MHz": 0.153}, "Au1": {"Vzz_1e21_V_per_m2": 21.2, "asymmetry": 0.17, "Vzz_axis": "along b (towards a neighbouring Ca)", "isotope": "197Au", "quadrupole_coupling_size_MHz": 280, "highest_NQR_line_MHz": 141}, "Au2": {"Vzz_1e21_V_per_m2": -3.38, "asymmetry": 0.42, "Vzz_axis": "along c", "isotope": "197Au", "quadrupole_coupling_size_MHz": 44.7, "highest_NQR_line_MHz": 23.0}, "Au3": {"Vzz_1e21_V_per_m2": 7.28, "asymmetry": 0.44, "Vzz_axis": "at 83° to its shortest bond (to Au)", "isotope": "197Au", "quadrupole_coupling_size_MHz": 96.3, "highest_NQR_line_MHz": 49.7}, "Au4": {"Vzz_1e21_V_per_m2": -6.34, "asymmetry": 0.99, "isotope": "197Au", "quadrupole_coupling_size_MHz": 83.9, "highest_NQR_line_MHz": 48.3}}}, "structure": {"cell": {"a": 4.857, "b": 5.911, "c": 5.159}, "sites": [["Ca", "1a", 0, 0, 0], ["Mg", "1d", 0.5, 0.5, 0.3214], ["Au", "1b", 0, 0.5, 0.0015], ["Au", "1c", 0.5, 0, 0.353], ["Au", "2g", 0, 0.2606, 0.4947], ["Au", "2h", 0.5, 0.2585, 0.8313]], "relaxed_in": "r²SCAN", "starting_structure": "a calculated one from the Alexandria database"}, "ground_state": {"method": "r²SCAN", "program": "dft", "energy_above_hull_meV_per_atom": 40, "magnetic_order": "none"}, "notes_on_the_results": {"notes": ["At Au2, a coarser mesh of k-points changes the gradient by 10%.", "At Au4, a coarser mesh of k-points changes the gradient by 6%.", "By Löwdin's projections in the DFT code, Au1's d orbitals hold 9.77 electrons, and dxy + dx²−y² − (dxz + dyz)/2 − dz² is +0.03, with z along the axis of Vzz; Au3's d orbitals hold 9.76 electrons, and dxy + dx²−y² − (dxz + dyz)/2 − dz² is +0.02, with z along the axis of Vzz; Au4's d orbitals hold 9.76 electrons, and dxy + dx²−y² − (dxz + dyz)/2 − dz² is 0.00, with z along the axis of Vzz. These counts move charge from anions to cations, so they compare only between sites with like neighbours, and to about 0.03 electron. A positive imbalance makes Vzz more positive, but uneven p orbitals, which aren't counted, often outweigh it.", "The gradient at Au1, Au2, Au3 and Au4 is less sure than the known error says. Those of linear gold(I) were 11 to 38% too small, and those of square-planar gold(III) up to 1.9 mm/s off, most of all where the measured one is near zero.", "At Ca and Mg, a coarser mesh of k-points may change the gradient by up to a quarter, or by 0.04 × 10²¹ V/m² where it is small.", "Where the asymmetry is near 1, Vzz's sign and axis say little."]}, "run_times": {"this_property": ["r²SCAN single point with electric field gradients (8 atoms, 2,640 k-points): 3.9 min on 4 vCPUs (Intel Xeon).", "r²SCAN single point with electric field gradients on a coarser k-mesh as a check (8 atoms, 1,260 k-points): 87 s on 4 vCPUs (Intel Xeon).", "r²SCAN single point (8 atoms, 588 k-points): 59 s on 4 vCPUs (AMD EPYC).", "Together these used 25 vCPU-minutes."]}}